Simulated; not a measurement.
{"compound": "Zr(C14H25N2)2(NEt2)2", "formula": "C36H70N6Zr", "g_per_mol": 678.2, "ligands_with_charges_guessed_from_their_bond_lengths": {"C14H25N2": "CC(=NC1CCCCC1)[N-]C1CCCCC1, bound by 2 N", "NEt2": "CC[N-]CC, bound by 1 N"}, "crystal": "The start is a measured structure (at 298 K, Sun et al., 2009, doi:10.1021/om900162b; COD 4069377). As it's used here, it's in P2_1/c and is made of molecules, with 4 C36H70N6Zr in a primitive cell.", "method": "Plane-wave PAW DFT in VASP 6.6.1, at 520 eV, without spin–orbit coupling. rev-vdW-DF2 relaxed the crystal, with its cell and in its starting symmetry unless a mode at Γ proved clearly unstable, and the free molecule. r²SCAN-D4, r²SCAN+rVV10 and, in all but the dearest crystals, PBE0-D4 are single points on those structures. The compound is taken to stay this crystal and to evaporate whole: melting, other crystal forms, the loss of a ligand and decomposition weren't calculated, so a value doesn't show that it can be sublimed. Each molecule is in a cube that keeps it over 9 Å from its images, with a dipole correction. The crystal's k-mesh is 2×2×1 for its energies, in a primitive cell of 10.2×10.8×34.7 Å, and repeats over at least 10.5 Å for its relaxation. This crystal has no PBE0-D4, as it would probably have taken over 10 hours on the one machine of 32 CPUs that a run has. No larger or smaller molecule was tried in the vapour. Its vibrations weren't calculated, so it has no vapour pressure, and the crystal's stability is untested.", "known_errors": ["In a check against measurements, rev-vdW-DF2 met our marks for enthalpies and temperatures, but missed our mark for changes between like compounds. They're mostly halides, carbonyls, cyclopentadienyls and β-diketonates, with no amide or alkoxide. Some vibrations, single points and gases' shapes were redone after its first scores.", "On 69 measured crystals the enthalpy's mean error was 13% in rev-vdW-DF2, 13% in r²SCAN-D4, 19% in r²SCAN+rVV10 and 11% in PBE0-D4, with biases of +8%, +3%, +17% and +3%. Part of that is the measurements', as two of one compound differ by 13% on average, in the 39 that have several. In rev-vdW-DF2 the change between 92 like pairs was off by 14 kJ/mol (81% of its mean size), with the right sign in 40 of the 53 changes of 10 kJ/mol or more.", "On 29, the kelvins at which a measured pressure is reached were off by 8%, 12%, 8% and 12%, in that order of methods, and the pressures by a mean 1.0, 1.6, 1.0 and 1.7 powers of ten. For the 16 metal-organics, hypothetical packings included, log10 of the calculated pressure over the measured one averaged +1.2, +1.9, +0.1 and +2.4, and 9 M(acac)3's entropies of sublimation were 12 to 20% too high, which r²SCAN+rVV10's high enthalpies offset.", "Hypothetical packings were off by 24% in 25 enthalpies and 15% in 6 temperatures, in rev-vdW-DF2. The worst temperature, ZrBr4's, was off by -44%.", "A second DFT program, our DFT code, repeated 44 early crystals' static energies on the same structures. It differed by a mean 1.5% in r²SCAN+rVV10, but was always lower in rev-vdW-DF2: by 4 to 7% for compounds with carbon, and by up to 18% for halides.", "In small crystals, 680 eV (six tested) or finer grids (five) moved the static energies by 0.6% at most. Another 3 Å on the least vacuum and the mesh's least repeat (eleven) moved them by up to 0.3%, or 2% in SbI3. A larger cell for the vibrations moved six crystals' entropies by up to 1.6%, and their lowest optical modes by up to 7%, but in 39 whose first cell had forces of over 0.04 eV/Å it moved the entropy by up to 6%, and in 17 of those a low mode by 10 to 58%. ", "For a random 30 early molecules of over 35 atoms, a longer search of the gas's shapes, from another seed, gained at most 0.6 kJ/mol (0.3% of the static energy). "], "spin": {"net_unpaired_electrons": "0", "about": "No other spin of the crystal's own molecule was calculated."}, "sublimation": [{"change": "Zr(C14H25N2)2(NEt2)2, crystal → Zr(C14H25N2)2(NEt2)2, gas", "static_energy_kJ_per_mol": {"rev-vdW-DF2": 190.3, "r²SCAN-D4": 159.0, "r²SCAN+rVV10": 192.6, "range": "33.6 kJ/mol, 19% of their mean size"}, "enthalpy_at_298_K_kJ_per_mol_guessed_as_2RT_less": {"rev-vdW-DF2": 185.4, "r²SCAN-D4": 154.1, "r²SCAN+rVV10": 187.7, "range": "33.6 kJ/mol, 19% of their mean size"}}], "parts_of_the_first_static_energy_kJ_per_mol": {"parting_the_rigid_molecules_in_rev-vdW-DF2": 198.7, "their_relaxing_in_the_gas_in_rev-vdW-DF2": -8.4, "the_D4_term_of_r²SCAN-D4": 120.2}, "in_rev-vdW-DF2": {"mean_bonds_Å": {"measured": {"Zr–N": 2.222}, "relaxed_crystal": {"Zr–N": 2.235}, "gas": {"Zr–N": 2.236}}, "crystal": {"density_g_per_cm3": 1.211, "short_contacts_between_molecules_Å": {"H···H": 2.04, "C···H": 2.73, "C···C": 3.56}, "space_group": "P2_1/c", "hall_symbol": "-P 2ybc", "cell_Å_and_degrees": [10.2, 34.721, 10.79, 90.0, 103.15, 90.0], "fractional_sites": "Zr 0.2874 0.8711 0.8283; N 0.4400 0.8813 0.9907; N 0.2194 0.8162 0.8571; N 0.3518 0.9167 0.6920; N 0.4280 0.8561 0.7003; N 0.1243 0.9093 0.8681; N 0.0795 0.8801 0.6777; C 0.6513 0.9150 0.9701; C 0.4648 0.8626 0.2205; C 0.0346 0.8074 0.9754; C 0.2347 0.7456 0.8121; C 0.5007 0.8999 0.5442; C 0.9033 0.9254 0.7204; C 0.5143 0.9177 0.0050; C 0.4934 0.8532 0.0902; C 0.1851 0.8125 0.9813; C 0.1718 0.7848 0.7692; C 0.2917 0.0401 0.6540; C 0.6189 0.7455 0.7016; C 0.1162 0.9585 0.2341; C 0.9268 0.8179 0.3299; C 0.4290 0.0232 0.6490; C 0.1782 0.0132 0.5884; C 0.5576 0.7641 0.5730; C 0.6869 0.7759 0.7978; C 0.1948 0.9794 0.1491; C 0.9860 0.9415 0.1534; C 0.0391 0.8475 0.3345; C 0.8248 0.8328 0.4032; C 0.4457 0.9827 0.7065; C 0.1952 0.9726 0.6457; C 0.4590 0.7962 0.5864; C 0.5878 0.8078 0.8126; C 0.2228 0.9530 0.0443; C 0.0175 0.9142 0.0525; C 0.1079 0.8584 0.4711; C 0.8944 0.8424 0.5410; C 0.3323 0.9555 0.6395; C 0.5242 0.8266 0.6843; C 0.0937 0.9350 0.9644; C 0.0074 0.8723 0.5479; C 0.4267 0.8910 0.6471; C 0.0359 0.9041 0.7545; H 0.7011 0.9434 0.9791; H 0.6382 0.9049 0.8711; H 0.7191 0.8947 0.0327; H 0.5128 0.8898 0.2593; H 0.5042 0.8396 0.2896; H 0.3555 0.8652 0.2140; H 0.9972 0.7793 0.9352; H 0.0149 0.8092 0.0715; H 0.9757 0.8301 0.9161; H 0.3449 0.7465 0.8250; H 0.1948 0.7234 0.7403; H 0.2123 0.7363 0.9028; H 0.4362 0.9167 0.4676; H 0.5313 0.8737 0.5017; H 0.5915 0.9174 0.5816; H 0.8456 0.9178 0.6249; H 0.9207 0.9568 0.7230; H 0.8411 0.9191 0.7892; H 0.5282 0.9294 0.1030; H 0.4530 0.9391 0.9419; H 0.6040 0.8498 0.1019; H 0.4504 0.8247 0.0586; H 0.2196 0.8391 0.0365; H 0.2423 0.7886 0.0378; H 0.1935 0.7924 0.6766; H 0.0605 0.7821 0.7511; H 0.2866 0.0441 0.7546; H 0.2789 0.0690 0.6098; H 0.5382 0.7310 0.7378; H 0.6911 0.7229 0.6899; H 0.0942 0.9782 0.3070; H 0.1788 0.9349 0.2863; H 0.9705 0.7905 0.3729; H 0.8766 0.8115 0.2301; H 0.5113 0.0421 0.6989; H 0.4373 0.0217 0.5485; H 0.1783 0.0114 0.4859; H 0.0792 0.0252 0.5936; H 0.5066 0.7423 0.5048; H 0.6397 0.7763 0.5331; H 0.7723 0.7887 0.7644; H 0.7304 0.7626 0.8911; H 0.2901 0.9910 0.2062; H 0.1355 0.0045 0.1047; H 0.9209 0.9653 0.1062; H 0.9280 0.9266 0.2137; H 0.9946 0.8736 0.2827; H 0.1147 0.8367 0.2843; H 0.7441 0.8114 0.4009; H 0.7752 0.8590 0.3553; H 0.5442 0.9704 0.7017; H 0.4441 0.9843 0.8087; H 0.1871 0.9735 0.7463; H 0.1146 0.9535 0.5946; H 0.4178 0.8103 0.4939; H 0.3721 0.7837 0.6177; H 0.5058 0.7959 0.8528; H 0.6380 0.8301 0.8796; H 0.2908 0.9294 0.0868; H 0.2746 0.9692 0.9813; H 0.0817 0.8903 0.0996; H 0.9250 0.9010 0.9956; H 0.1626 0.8332 0.5204; H 0.1842 0.8810 0.4723; H 0.9395 0.8160 0.5904; H 0.8210 0.8529 0.5943; H 0.3345 0.9552 0.5368; H 0.6085 0.8399 0.6499; H 0.0293 0.9591 0.9180; H 0.9602 0.8991 0.5007"}, "gas": {"Zr(C14H25N2)2(NEt2)2": {"search": "The learned potential OrbMol-v2 relaxed 40 shaken starts, with any groups turned, and no other isomer tried. DFT relaxed the shape that it has in the crystal's start, and the potential's lowest. The second ended lower, by 1.7 kJ/mol.", "ligand_atoms_at_bonding_distance": "Zr has 6 N", "dipole_D": 1.62, "structure_Å": "Zr 0.016 -0.277 0.542; N 1.169 -1.329 1.937; N -1.817 -0.149 1.504; N 1.254 -0.819 -1.354; N -0.494 -2.083 -0.768; N 0.949 1.778 0.662; N -0.659 1.500 -0.874; C 2.636 -3.206 1.157; C 1.254 -1.103 4.445; C -2.216 2.054 2.671; C -4.027 -1.082 2.260; C 0.803 -2.809 -2.802; C 0.515 3.717 -0.873; C 2.539 -1.753 1.639; C 0.682 -1.833 3.222; C -1.598 0.653 2.709; C -3.211 -0.380 1.168; C 3.760 1.881 -3.627; C -3.641 -4.913 0.033; C 3.343 3.325 3.921; C -4.273 1.779 -3.195; C 4.404 0.991 -2.561; C 2.649 1.127 -4.363; C -3.334 -4.579 -1.429; C -2.351 -4.998 0.855; C 4.024 2.502 2.824; C 2.245 4.215 3.331; C -3.128 0.897 -3.702; C -3.732 3.058 -2.548; C 3.359 0.442 -1.584; C 1.607 0.589 -3.378; C -2.530 -3.280 -1.538; C -1.531 -3.709 0.747; C 3.008 1.684 2.020; C 1.236 3.381 2.536; C -2.132 0.584 -2.584; C -2.734 2.734 -1.433; C 2.240 -0.318 -2.305; C -1.234 -3.338 -0.711; C 1.915 2.571 1.414; C -1.571 1.859 -1.942; C 0.510 -1.892 -1.634; C 0.238 2.323 -0.358; H 2.044 -3.339 0.239; H 2.261 -3.915 1.911; H 3.684 -3.472 0.940; H 2.352 -1.169 4.485; H 0.859 -1.543 5.376; H 0.980 -0.036 4.427; H -1.866 2.603 1.783; H -3.316 2.010 2.636; H -1.934 2.625 3.570; H -3.550 -2.026 2.568; H -5.039 -1.312 1.890; H -4.137 -0.453 3.157; H 0.922 -2.228 -3.728; H 0.004 -3.542 -2.960; H 1.748 -3.354 -2.637; H 1.575 3.810 -1.161; H 0.324 4.475 -0.097; H -0.102 3.955 -1.746; H 3.204 -1.611 2.518; H 2.939 -1.100 0.847; H 0.904 -2.917 3.320; H -0.418 -1.753 3.234; H -0.500 0.766 2.847; H -1.943 0.117 3.621; H -3.233 -0.990 0.251; H -3.723 0.572 0.908; H 3.328 2.777 -3.141; H 4.521 2.243 -4.339; H -4.290 -4.123 0.456; H -4.205 -5.858 0.103; H 4.085 3.934 4.465; H 2.891 2.638 4.662; H -4.859 1.215 -2.445; H -4.965 2.026 -4.018; H 5.178 1.548 -2.007; H 4.920 0.148 -3.058; H 3.095 0.284 -4.925; H 2.165 1.779 -5.109; H -4.266 -4.500 -2.014; H -2.753 -5.409 -1.875; H -1.746 -5.850 0.488; H -2.580 -5.210 1.913; H 4.783 1.832 3.260; H 4.565 3.187 2.142; H 2.707 4.967 2.662; H 1.731 4.778 4.128; H -2.604 1.419 -4.526; H -3.523 -0.041 -4.128; H -4.560 3.669 -2.150; H -3.232 3.672 -3.321; H 3.839 -0.227 -0.850; H 2.902 1.270 -1.013; H 1.110 1.429 -2.862; H 0.814 0.039 -3.915; H -2.288 -3.051 -2.591; H -3.141 -2.435 -1.172; H -2.076 -2.872 1.217; H -0.577 -3.801 1.292; H 2.525 0.934 2.671; H 3.516 1.127 1.218; H 0.733 2.666 3.215; H 0.443 4.023 2.115; H -2.629 -0.007 -1.793; H -1.299 -0.035 -2.955; H -3.241 2.180 -0.621; H -2.338 3.660 -0.982; H 2.722 -1.171 -2.829; H -0.614 -4.163 -1.123; H 2.423 3.296 0.741; H -1.046 2.426 -2.745"}}}, "run_times": ["r²SCAN single point on a molecule, to choose its spin, in VASP (113 atoms): 142 s on 32 vCPUs (AMD EPYC).", "rev-vdW-DF2 relaxation of a crystal and its cell in VASP (452 atoms): 10,891 s on 32 vCPUs (AMD EPYC).", "single points on a crystal, up to r²SCAN+rVV10, in VASP (452 atoms): 4,547 s on 32 vCPUs (AMD EPYC).", "rev-vdW-DF2 single point on a molecule in its crystal's shape, in VASP (113 atoms): 248 s on 32 vCPUs (AMD EPYC).", "a search of a molecule's shapes, with the learned potential OrbMol-v2 (113 atoms): 966 s on 8 vCPUs (AMD EPYC).", "rev-vdW-DF2 relaxation of a molecule in VASP, 2 runs (113 atoms): 1,901 to 2,346 s each on 32 vCPUs (AMD EPYC).", "single points on a molecule, up to r²SCAN+rVV10, in VASP (113 atoms): 631 s on 32 vCPUs (Intel Xeon).", "single points on a molecule, up to PBE0, in VASP (113 atoms): 1,859 s on 32 vCPUs (Intel Xeon)."]}